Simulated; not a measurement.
{"formula": "CeAuAl", "space_group": "Pnma", "property": "electric field gradients and quadrupole couplings", "method": {"name": "r²SCAN", "program": "dft", "known_error": "These runs use the DFT code's usual PAW data, as the ground state did."}, "notes": ["The gradients are for atoms at rest. Vzz is the tensor's principal value of largest size. A coupling is the size of eQVzz/h, for the isotope's tabulated quadrupole moment Q (Stone, IAEA, INDC(NDS)-0833, 2021).", "Spin–orbit coupling is left out, which can move the gradients at and beside Ce and Au. In our tests it moved some heavy elements' by next to nothing, and Bi's in Bi₂Se₃ by over half.", "The gradients are those of the magnetic state, whose order, uneven filling of the orbitals or slight distortion can give a site a gradient or an asymmetry that the structure's symmetry forbids. Where it makes a site's atoms differ, the largest is given. An NQR line leaves out the hyperfine field of that order, which would split it.", "The remaining notes are on the crystal's structure and ground state.", "r²SCAN leaves the 4f electron of trivalent Ce at the Fermi level, which can make an insulator a metal. A partly filled 4f shell has several states in r²SCAN, and a calculation can end in one that is up to 0.1 eV per atom above the lowest.", "r²SCAN can give a metal moments that are too large, or that the real one lacks, and can choose the wrong order."], "caution": "Some of these results are doubtful; see the notes after them.", "values": {"sites": {"Ce": {"Vzz_1e21_V_per_m2": null}, "Au": {"Vzz_1e21_V_per_m2": 12.8, "asymmetry": 0.54, "Vzz_axis": "at 81° to its shortest bond (to Al)", "isotope": "197Au", "quadrupole_coupling_size_MHz": 170, "highest_NQR_line_MHz": 89.0}, "Al": {"Vzz_1e21_V_per_m2": 1.25, "asymmetry": 0.32, "isotope": "27Al", "quadrupole_coupling_size_MHz": 4.43, "highest_NQR_line_MHz": 1.3}}}, "structure": {"cell": {"a": 7.567, "b": 4.595, "c": 7.74}, "sites": [["Ce", "4c", 0.0098, 0.25, 0.1953], ["Au", "4c", 0.2973, 0.25, 0.9082], ["Al", "4c", 0.1716, 0.25, 0.5811]], "relaxed_in": "r²SCAN", "starting_structure": "a calculated one from the Materials Project"}, "ground_state": {"method": "r²SCAN", "program": "dft", "energy_above_hull_meV_per_atom": 0, "magnetic_order": "ferromagnetic", "kind_of_order_is_decided_in_this_method": false}, "notes_on_the_results": {"notes": ["In 10²¹ V/m², Vzz comes out as +6.66 (asymmetry 0.09) at Ce. That isn't given as a value, since the f shell may be partly filled, and this calculation can't be relied on for which of its orbitals are filled.", "By Löwdin's projections in the DFT code, Au's d orbitals hold 9.50 electrons, and dxy + dx²−y² − (dxz + dyz)/2 − dz² is 0.00, with z along the axis of Vzz. These counts move charge from anions to cations, so they compare only between sites with like neighbours, and to about 0.03 electron. A positive imbalance makes Vzz more positive, but uneven p orbitals, which aren't counted, often outweigh it.", "The gradient at Au is less sure than the known error says. Those of linear gold(I) were 11 to 38% too small, and those of square-planar gold(III) up to 1.9 mm/s off, most of all where the measured one is near zero.", "At Al, a coarser mesh of k-points may change the gradient by up to a quarter, or by 0.04 × 10²¹ V/m² where it is small.", "The remaining notes are on the crystal's structure and ground state.", "The crystal's relaxation began in space group P6_3/mmc with 6 atoms in the primitive cell, and didn't keep that symmetry.", "Learned potentials relaxed some other structures of this formula and put them higher, and DFT didn't calculate them, so one may still be lower.", "The magnetic order is undecided, since the lowest states are too close to rank with confidence."]}, "run_times": {"this_property": ["r²SCAN single point with electric field gradients (24 atoms, 336 k-points, spin-polarised): 10 min on 16 vCPUs (Intel Xeon).", "r²SCAN single point with electric field gradients on a coarser k-mesh as a check (24 atoms, 180 k-points, spin-polarised): 5.6 min on 16 vCPUs (Intel Xeon).", "r²SCAN single point (24 atoms, 288 k-points, spin-polarised): 12 min on 16 vCPUs (AMD EPYC).", "Together these used 7.5 vCPU-hours."]}}